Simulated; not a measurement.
{"material": "amorphous SiO₂/largely crystalline HfO₂ with an oxide layer of 75% Sc and 25% Bi", "family": "dipole layers between amorphous silica and largely crystalline hafnia", "design": {"dopant": "Bi", "codopant": "Sc", "share": 75}, "added_cations_1e14_per_cm2": {"Bi": 1.81, "Sc": 5.44}, "method": "Learned potentials made this structure. NEP89 quenched the two films, and PET-MAD relaxed them, and then, with every mass set to 25 u, melted the middle of the stack at 5000 K, held it at 3200 K for 4.5 ps, cooled it to 1400 K in 9 ps and then to 100 K, and relaxed it. r²SCAN at 500 eV (PAW, Γ point, dipole correction) then relaxed it for up to 12 steps, towards 0.12 eV/Å. Atoms tagged 0 stayed where the potentials put them, and those tagged 2 moved as one body. The undoped stacks' and crystalline oxides' values were calculated beforehand in the DFT code, with the same PAW files. A threshold shift is the vacuum step of a blank, which is the same stack with a layer of HfO₂, less this stack's.", "check_against_measurements": "This method missed its check: for six elements, differences between mean shifts were 0.32 V off, where 0.25 was allowed and predicting no change gives 0.44. That supports a large change's direction, and not its size. The other quantities are unchecked. No measured shift was compared for Bi. Measured with Sc alone, in other stacks: −0.05 V for a whole film of its oxide, with fixed charge taken out (Adachi et al., ECS Transactions 11(4), 157, 2007).", "limits": "There is no silicon channel, gate metal or fixed charge, and the layer was put at the interface by hand. The potentials have no explicit long-range electrostatics. PET-MAD's energies favour large dipoles more than r²SCAN's do, so it probably exaggerates differences between layers. The slab's free faces can set its gap. The melt's height is fixed by an assumed volume for each oxide, which the added thickness mostly repeats.", "note": "This is one small glass. Its step scatters from glass to glass by 0.6 to 1.2 V, depending on the layer, so only the mean of many is a prediction. A state's shares are as the DFT code divides it among the atoms, and another division would give other shares.", "zero_of_the_shifts": "The blank only adds HfO₂ to HfO₂, which should shift nothing, yet its vacuum step lies 0.26 ± 0.05 V from that of the stack with no layer, for an unknown cause. So the zero of these shifts is unsure by about that much, and those from the blank were mostly more negative than the measured ones.", "threshold_shift_of_all_cells_V": {"mean": -0.292, "standard_error": 0.066, "cells": 126, "mean_from_the_stack_with_no_layer": -0.022}, "r2SCAN": {"vacuum_step_hafnia_less_silica_eV": -1.813, "slab_gap_eV": 3.393, "highest_filled_state_shares": {"O": 0.93, "Si": 0.02, "Hf": 0.0, "Sc": 0.05, "Bi": 0.0}, "lowest_empty_state_shares": {"O": 0.4, "Si": 0.01, "Hf": 0.03, "Sc": 0.06, "Bi": 0.5}, "threshold_shift_V": 0.293, "largest_force_left_eV_per_angstrom": 0.202, "dopants": {"Bi": {"effective_coordination_number": 2.73, "oxygen_bond_angstrom": 2.126, "share_of_its_oxygens_on_Si": 0.17, "share_of_its_oxygens_on_Hf": 0.67}, "Sc": {"effective_coordination_number": 4.84, "oxygen_bond_angstrom": 2.06, "share_of_its_oxygens_on_Si": 0.45, "share_of_its_oxygens_on_Hf": 0.62}}, "Si_O_Si_bridges": 41, "oxygens_on_one_Si": 15, "O_O_bonds": 0}, "structure_from_the_learned_potentials": {"cell_angstrom": [10.5, 10.5, 29.0], "elements": "O Si O Si O O O Si O O Si Si O O Si Si O Si O Si O O O O O O Si O O Si Si O Si O O O O O O O O O Si O Si Si Si Si O O O O O O O O Si Si O O O O Si Si O O Si O O O O Si O O Hf O Hf O O O O O O O Hf Hf O Hf O O O O O O O O O O O Hf O Hf O O O Hf Hf O Hf O Hf O O O O Hf O O O O O Hf Hf Hf O Hf O Hf O O O O O Hf Hf O Hf Hf Hf O Hf O Hf O Sc O O O O Sc Bi O Bi O O O O Sc Sc O O Sc O Sc", "tags": "10011010111001110001011000111001110010000001100101111000100010110011111012112111111111122212211122222221211122212221212122211111222121122221112211111111111111111111", "positions_angstrom": [[4.54, 2.947, 13.861], [8.084, 5.656, 6.614], [2.458, 1.23, 7.81], [10.445, 8.932, 12.543], [4.306, 5.966, 9.828], [4.621, 7.228, 5.519], [2.264, 3.042, 9.919], [8.967, 0.831, 7.198], [2.303, 1.656, 15.78], [6.269, 8.585, 10.76], [1.482, 2.121, 11.016], [7.81, 8.662, 6.816], [7.625, 8.585, 8.449], [7.868, 6.59, 10.654], [3.706, 6.462, 11.226], [6.826, 9.474, 9.58], [8.011, 5.58, 8.243], [2.859, 3.557, 5.781], [8.404, 7.239, 6.287], [6.736, 7.322, 11.652], [5.014, 1.647, 7.257], [7.149, 6.89, 15.289], [10.028, 9.67, 11.116], [6.356, 9.006, 6.184], [0.539, 3.223, 7.979], [4.599, 8.04, 7.983], [6.791, 1.566, 11.0], [9.3, 4.525, 10.218], [5.161, 6.814, 12.008], [5.016, 5.669, 5.933], [3.93, 6.607, 8.409], [7.545, 0.24, 10.384], [1.327, 7.399, 9.317], [3.047, 5.418, 12.25], [9.648, 1.973, 6.25], [4.716, 5.544, 7.511], [1.409, 0.681, 10.284], [10.43, 6.488, 8.967], [6.643, 5.344, 5.849], [5.637, 10.237, 8.772], [2.336, 6.854, 8.167], [2.965, 3.714, 7.393], [6.07, 1.26, 8.404], [7.872, 2.627, 11.591], [3.391, 1.557, 16.896], [10.417, 3.417, 6.46], [4.815, 8.59, 6.453], [8.326, 7.765, 14.535], [9.85, 0.458, 8.493], [9.61, 6.77, 14.736], [7.499, 7.623, 13.017], [10.411, 2.454, 11.222], [2.372, 7.336, 10.662], [3.967, 4.629, 5.186], [7.546, 1.38, 7.757], [0.984, 8.976, 9.058], [5.157, 1.446, 13.672], [3.644, 0.997, 6.668], [3.87, 9.921, 6.238], [9.304, 4.615, 6.229], [2.182, 2.201, 12.443], [1.226, 3.705, 5.478], [8.912, 5.936, 9.54], [9.24, 3.52, 11.439], [8.76, 9.914, 6.411], [3.258, 1.998, 5.422], [0.225, 10.233, 9.716], [4.004, 0.329, 14.033], [6.013, 2.207, 9.719], [9.434, 4.246, 12.876], [1.159, 9.692, 13.402], [2.073, 2.758, 8.345], [6.641, 10.408, 17.864], [3.174, 9.073, 21.992], [8.639, 3.563, 18.338], [8.373, 7.671, 20.042], [1.421, 7.958, 22.277], [1.345, 7.696, 20.084], [1.521, 10.361, 19.592], [0.253, 7.38, 12.307], [8.451, 10.371, 19.664], [8.259, 5.118, 19.684], [4.791, 2.358, 16.659], [4.823, 2.459, 20.131], [4.931, 9.019, 18.358], [3.118, 6.355, 19.699], [8.201, 2.803, 16.391], [10.172, 0.045, 23.38], [8.421, 4.143, 23.806], [4.92, 4.142, 23.814], [6.177, 5.171, 17.812], [8.423, 1.337, 23.755], [1.424, 9.397, 23.804], [3.161, 7.897, 18.301], [10.125, 7.648, 18.147], [1.618, 8.883, 16.164], [10.171, 9.073, 21.991], [8.42, 9.395, 23.806], [4.921, 6.586, 23.757], [3.173, 5.293, 23.382], [10.169, 1.296, 21.796], [3.174, 0.042, 23.383], [1.419, 6.587, 23.749], [8.515, 2.384, 20.114], [1.418, 1.338, 23.753], [10.234, 1.001, 19.622], [10.095, 6.271, 19.66], [10.356, 1.139, 14.755], [6.672, 0.043, 23.382], [3.174, 3.823, 21.991], [8.42, 2.707, 22.28], [4.946, 10.427, 19.88], [6.668, 3.824, 21.993], [3.173, 1.296, 21.8], [4.922, 9.394, 23.81], [3.176, 1.068, 19.771], [6.666, 6.547, 21.8], [4.955, 7.734, 20.086], [6.669, 9.074, 21.99], [1.439, 2.366, 20.207], [10.171, 6.545, 21.796], [8.42, 7.958, 22.28], [6.67, 5.292, 23.384], [1.3, 8.815, 18.253], [1.385, 5.213, 20.011], [3.368, 4.59, 13.994], [6.686, 2.578, 18.411], [8.455, 8.921, 18.133], [1.424, 4.145, 23.806], [3.173, 6.546, 21.799], [4.925, 1.337, 23.759], [3.166, 4.964, 18.16], [8.423, 6.584, 23.75], [4.824, 3.824, 18.537], [6.621, 6.351, 19.647], [10.173, 3.821, 21.991], [4.922, 7.956, 22.281], [1.423, 2.707, 22.279], [10.173, 5.293, 23.379], [4.817, 8.51, 16.318], [6.734, 1.041, 19.732], [5.728, 1.224, 12.153], [4.921, 2.706, 22.283], [6.67, 1.298, 21.799], [6.598, 1.52, 16.59], [9.274, 9.104, 13.733], [8.528, 8.888, 16.005], [6.523, 1.28, 14.61], [6.618, 7.767, 18.092], [0.146, 5.781, 13.498], [3.329, 8.364, 14.891], [4.911, 5.187, 20.035], [8.751, 2.4, 14.358], [2.956, 2.449, 18.233], [1.527, 4.705, 14.48], [4.111, 6.096, 15.086], [10.181, 10.149, 17.756], [1.99, 0.979, 13.935], [5.71, 6.59, 16.344], [3.575, 0.131, 17.705], [10.186, 4.889, 18.11], [1.364, 3.814, 18.615], [10.278, 2.383, 18.231], [10.316, 9.755, 15.446]]}, "structure_after_r2SCAN": {"cell_angstrom": [10.5, 10.5, 29.0], "elements": "O Si O Si O O O Si O O Si Si O O Si Si O Si O Si O O O O O O Si O O Si Si O Si O O O O O O O O O Si O Si Si Si Si O O O O O O O O Si Si O O O O Si Si O O Si O O O O Si O O Hf O Hf O O O O O O O Hf Hf O Hf O O O O O O O O O O O Hf O Hf O O O Hf Hf O Hf O Hf O O O O Hf O O O O O Hf Hf Hf O Hf O Hf O O O O O Hf Hf O Hf Hf Hf O Hf O Hf O Sc O O O O Sc Bi O Bi O O O O Sc Sc O O Sc O Sc", "tags": "10011010111001110001011000111001110010000001100101111000100010110011111012112111111111122212211122222221211122212221212122211111222121122221112211111111111111111111", "positions_angstrom": [[4.491, 2.57, 13.922], [8.084, 5.656, 6.614], [2.458, 1.23, 7.81], [10.161, 8.65, 12.378], [4.247, 5.905, 9.803], [4.621, 7.228, 5.519], [2.227, 2.968, 9.94], [8.967, 0.831, 7.198], [2.012, 0.348, 15.536], [6.25, 8.579, 10.77], [1.411, 2.128, 11.067], [7.81, 8.662, 6.816], [7.625, 8.585, 8.449], [7.764, 6.548, 10.636], [3.6, 6.366, 11.186], [6.813, 9.457, 9.578], [8.011, 5.58, 8.243], [2.859, 3.557, 5.781], [8.404, 7.239, 6.287], [6.591, 7.241, 11.604], [5.014, 1.647, 7.257], [7.21, 6.281, 15.244], [9.862, 9.514, 10.999], [6.356, 9.006, 6.184], [0.539, 3.223, 7.979], [4.599, 8.04, 7.983], [6.764, 1.56, 10.916], [9.273, 4.524, 10.225], [4.997, 6.81, 11.956], [5.016, 5.669, 5.933], [3.93, 6.607, 8.409], [7.539, 0.235, 10.342], [1.303, 7.386, 9.304], [3.005, 5.185, 12.098], [9.648, 1.973, 6.25], [4.716, 5.544, 7.511], [1.266, 0.629, 10.472], [10.43, 6.488, 8.967], [6.643, 5.344, 5.849], [5.637, 10.237, 8.772], [2.336, 6.854, 8.167], [2.965, 3.714, 7.393], [6.07, 1.26, 8.404], [7.829, 2.593, 11.526], [3.073, 0.464, 16.692], [10.417, 3.417, 6.46], [4.815, 8.59, 6.453], [8.082, 7.499, 14.486], [9.85, 0.458, 8.493], [9.609, 6.89, 14.718], [7.199, 7.386, 13.071], [10.393, 2.559, 11.352], [2.287, 7.274, 10.688], [3.967, 4.629, 5.186], [7.546, 1.38, 7.757], [0.984, 8.976, 9.058], [5.071, 1.112, 13.488], [3.644, 0.997, 6.668], [3.87, 9.921, 6.238], [9.304, 4.615, 6.229], [2.16, 2.185, 12.508], [1.226, 3.705, 5.478], [8.893, 5.938, 9.555], [9.138, 3.558, 11.476], [8.76, 9.914, 6.411], [3.258, 1.998, 5.422], [0.156, 10.185, 9.718], [3.918, -0.026, 13.571], [6.006, 2.256, 9.664], [9.15, 4.268, 12.909], [0.97, 9.218, 13.246], [2.073, 2.758, 8.345], [6.26, 9.488, 17.734], [2.822, 8.128, 21.776], [8.292, 2.67, 18.162], [8.032, 6.754, 19.862], [1.07, 7.014, 22.061], [0.998, 6.753, 19.863], [1.18, 9.429, 19.459], [-0.121, 7.091, 12.048], [8.119, 9.472, 19.443], [7.923, 4.211, 19.498], [4.506, 1.14, 16.4], [4.473, 1.536, 19.878], [4.594, 8.08, 18.217], [2.775, 5.389, 19.477], [7.875, 1.998, 16.242], [9.821, -0.899, 23.164], [8.069, 3.198, 23.59], [4.568, 3.198, 23.598], [5.87, 4.282, 17.562], [8.072, 0.392, 23.539], [1.072, 8.452, 23.588], [2.841, 6.923, 18.106], [9.753, 6.793, 17.929], [1.363, 7.978, 16.032], [9.82, 8.128, 21.775], [8.069, 8.45, 23.59], [4.57, 5.641, 23.541], [2.822, 4.348, 23.166], [9.817, 0.351, 21.58], [2.822, -0.903, 23.167], [1.067, 5.642, 23.533], [8.147, 1.465, 19.911], [1.066, 0.394, 23.537], [9.913, 0.087, 19.414], [9.752, 5.384, 19.43], [10.062, 0.654, 14.704], [6.32, -0.901, 23.166], [2.823, 2.878, 21.775], [8.069, 1.763, 22.064], [4.59, 9.492, 19.732], [6.316, 2.879, 21.777], [2.822, 0.351, 21.584], [4.571, 8.449, 23.594], [2.822, 0.145, 19.557], [6.315, 5.602, 21.584], [4.627, 6.78, 19.889], [6.318, 8.13, 21.774], [1.119, 1.454, 19.979], [9.82, 5.6, 21.58], [8.069, 7.014, 22.064], [6.319, 4.347, 23.168], [0.986, 7.91, 18.062], [1.038, 4.285, 19.786], [3.08, 4.003, 13.642], [6.345, 1.649, 18.162], [8.126, 8.109, 17.916], [1.073, 3.2, 23.59], [2.822, 5.601, 21.583], [4.574, 0.392, 23.543], [2.823, 3.993, 17.944], [8.072, 5.639, 23.534], [4.517, 2.911, 18.278], [6.305, 5.439, 19.437], [9.821, 2.876, 21.775], [4.57, 7.011, 22.065], [1.072, 1.762, 22.063], [9.821, 4.348, 23.163], [4.584, 7.669, 16.146], [6.353, 0.141, 19.515], [5.637, 1.184, 11.968], [4.569, 1.761, 22.067], [6.319, 0.353, 21.583], [6.401, 0.528, 16.351], [9.0, 8.927, 13.518], [8.085, 8.628, 15.81], [6.433, 0.712, 14.351], [6.328, 6.874, 17.906], [-0.07, 5.66, 13.474], [3.042, 7.406, 14.795], [4.594, 4.23, 19.785], [8.518, 1.879, 14.237], [2.597, 1.468, 17.92], [1.348, 4.538, 14.307], [3.974, 5.358, 14.888], [9.922, 9.296, 17.597], [1.997, 0.387, 13.577], [5.64, 5.803, 16.099], [3.168, -0.9, 17.613], [9.843, 4.001, 17.893], [1.02, 2.887, 18.385], [9.93, 1.486, 18.036], [10.185, 9.208, 15.262]]}, "run_times": ["melt and quench of 2 cells with the learned potential PET-MAD, 64 runs (164 atoms): 3,296 to 5,388 s each on 4 vCPUs (AMD EPYC).", "r²SCAN relaxation, 126 runs (164 atoms): 92 to 1,962 s each on 16 vCPUs (AMD EPYC, Intel Xeon).", "HSE06 single point, 4 runs (164 atoms): 405 to 858 s each on 16 vCPUs (AMD EPYC, Intel Xeon)."]}